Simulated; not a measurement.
{"material": "Cu(111) on La₂SiO₅(100) (X1 oxyorthosilicate structure)", "family": "metal films on oxides and halides", "design": {"metal": "Cu(111)", "substrate": "La2SiO5(100)"}, "interface": "Cu(111) on La₂SiO₅(100) (X1 oxyorthosilicate structure)", "metal_structure": "fcc", "model": "A clean film on a clean face, at 0 K. It is strained to a common cell with at least six of its atoms to a layer, and never to a smaller one or a multiple of that, even where the two lattices match, so it usually meets the face at many different sites. The work of adhesion is the work to part them, or twice the metal's surface energy if that is less. The contact angle follows from it by the Young–Dupré equation.", "method": "r²SCAN+rVV10 with PAW at 450 eV, in the DFT code. The learned potential PET-MAD searched for the face's reconstruction and the film's placing, and DFT relaxed the lowest that it found, with the ceramic's lower half held and the film's outer layers rigid. There is no dipole correction. Each material's crystal and surface energy, and an insulator's band edges, were calculated once beforehand, and aren't among this design's timed runs.", "check_against_measurements": {"summary": "The work of adhesion was compared with published wetting, mostly read at second hand (Harding 1970, Ogino 1973, Li 1992, Gladkikh 2015, and others). Nearly all is of liquid drops, whose works were divided by 0.78, the median ratio of the liquids' measured tensions to the calculated surface energies. On 46 pairs, changes were 0.73 J/m² off, against 0.84 for predicting none, but changes of substrate alone were no better than predicting none, and Fe, Co and Ni on silica came out about 1 J/m² too low. So the least change is supported only for a change of metal. A single contact angle, fitted to all pairs, does better, at 0.60. Pairs that reacted in the laboratory were left out, though some are allowed here, such as Ti on MgO. The angle was not scored, and the height and the barrier are unchecked. Three pairs that were found later, on Y₂O₃ and BaTiO₃, were missed by 0.4 to 0.6 J/m², and leave those figures nearly as they are. Only 16 of the listed crystals were compared, so the rest are unchecked, as are films of Sb, Bi and compounds.", "properties": {"work of adhesion": {"bar": "missed, with an error in a change of 0.73 J/m² where at most 0.45 was allowed, and 73% of signs right where 80% were needed", "least_change_taken_as_resolved": "0.8 J/m²"}}, "failed": {"a work of adhesion's change between two substrates": "an error in a change of 0.68 J/m², against a bar of 0.45 and 0.60 for predicting no change"}}, "known_limit": "The work to part is the strained film's, while the metal's surface energy is the unstrained one. The contact angle, the cap on the work of adhesion and any interface energy therefore mix the two, and may be biased where the strain changes the film's area by over 5%, as it does in this cell. The size of that bias wasn't calculated.", "warnings": ["To fit the cell, the film is strained by over 7% in one direction, far more than a thick film would hold. The work to part is that strained film's, while the metal's surface energy, which sets the contact angle and caps the work of adhesion, is the unstrained one."], "work_of_adhesion_J_per_m2": 0.91, "work_to_part_J_per_m2": 0.91, "work_to_part_before_sides_relax_J_per_m2": 1.33, "work_to_part_by_PET_MAD_J_per_m2": 0.6, "contact_angle_degrees": 121, "metal_surface_energy_J_per_m2": 1.85, "ceramic_surface_energy_mean_of_both_faces_J_per_m2": 1.08, "first_layer_above_highest_ceramic_atom_angstrom": 2.21, "first_layer_to_nearest_ceramic_atom": {"Cu–O": {"least_angstrom": 2.05, "mean_angstrom": 2.94}, "Cu–La": {"least_angstrom": 2.89, "mean_angstrom": 3.42}, "Cu–Si": {"least_angstrom": 3.09, "mean_angstrom": 3.82}}, "in_the_top_angstrom_of_a_cell_of_the_bare_face": "6 O, 2 La and 2 Si", "area_angstrom2": 104.9, "film_principal_strains": [0.0748, -0.012], "angle_as_laid_between_film_shortest_in_plane_bond_and_face_shortest_repeat_degrees": 28.0, "k_mesh": [4, 2, 1], "electron_barrier_with_HSE06_edges_eV": 2.79, "ceramic_HSE06_gap_on_its_mesh_eV": 6.28, "barrier_range_over_the_middle_atoms_eV": 0.67, "barrier_definition": "The bulk's HSE06 conduction edge, lined up on the electrostatic potential at the slab's middle atoms, less the slab's r²SCAN+rVV10 Fermi level. The range is the span of those atoms' line-ups. That span is between single sites of a thin, relaxed slab, and isn't the mean's error. In 173 test designs the innermost atoms alone moved the mean by at most about 0.25 eV.", "bulk_HSE06_and_r2SCAN_edges_seconds_on_16_CPUs": 377, "crystals": ["La₂SiO₅ is indexed in P21/c, with a = 9.288 Å, b = 7.463 Å, c = 7.031 Å, β = 108.5°, as DFT relaxed it. It started from the Materials Project's entry mp-5152, which PET-MAD relaxed first."], "structure_relaxed_by_PET_MAD": {"cell_angstrom": [[-7.463, 0.0, 0.0], [0.0, -14.063, 0.0], [0.0, 0.0, 26.344]], "elements": ["O", "O", "O", "O", "La", "La", "La", "La", "O", "O", "O", "O", "Si", "Si", "Si", "Si", "O", "O", "O", "O", "O", "O", "O", "O", "O", "O", "O", "O", "La", "La", "La", "La", "La", "La", "La", "La", "O", "O", "O", "O", "O", "O", "O", "O", "O", "O", "O", "O", "Si", "Si", "Si", "Si", "O", "O", "O", "O", "La", "La", "La", "La", "O", "O", "O", "O", "Cu", "Cu", "Cu", "Cu", "Cu", "Cu", "Cu", "Cu", "Cu", "Cu", "Cu", "Cu", "Cu", "Cu", "Cu", "Cu", "Cu", "Cu", "Cu", "Cu", "Cu", "Cu", "Cu", "Cu", "Cu", "Cu", "Cu", "Cu", "Cu", "Cu", "Cu", "Cu", "Cu", "Cu", "Cu", "Cu", "Cu", "Cu", "Cu", "Cu", "Cu", "Cu", "Cu", "Cu", "Cu", "Cu", "Cu", "Cu", "Cu", "Cu", "Cu", "Cu", "Cu", "Cu", "Cu", "Cu", "Cu", "Cu", "Cu", "Cu", "Cu", "Cu", "Cu", "Cu", "Cu", "Cu", "Cu", "Cu", "Cu", "Cu", "Cu", "Cu"], "positions_angstrom": [[-2.059, -3.655, 5.5], [-2.059, -10.687, 5.5], [-1.668, -0.139, 5.501], [-1.668, -7.17, 5.501], [-4.406, -3.76, 5.561], [-4.406, -10.791, 5.561], [-6.784, -0.244, 5.561], [-6.784, -7.275, 5.561], [-4.18, -1.433, 5.518], [-4.18, -8.465, 5.518], [-7.01, -4.949, 5.517], [-7.01, -11.98, 5.517], [-0.591, -3.838, 6.141], [-0.591, -10.869, 6.141], [-3.137, -0.322, 6.142], [-3.137, -7.353, 6.142], [-4.153, -6.03, 6.192], [-4.153, -13.062, 6.192], [-7.038, -2.514, 6.192], [-7.038, -9.546, 6.192], [-0.87, -4.089, 7.774], [-0.87, -11.12, 7.774], [-2.858, -0.572, 7.774], [-2.858, -7.604, 7.774], [-6.56, -0.21, 7.823], [-6.56, -7.241, 7.823], [-4.633, -3.725, 7.822], [-4.633, -10.756, 7.822], [-4.654, -6.041, 8.697], [-4.654, -13.072, 8.697], [-6.54, -2.526, 8.697], [-6.54, -9.557, 8.697], [-0.949, -6.268, 8.977], [-0.925, -13.283, 8.998], [-2.777, -2.745, 8.976], [-2.8, -9.775, 8.986], [-2.834, -5.069, 9.792], [-2.809, -12.094, 9.798], [-0.902, -1.534, 9.787], [-0.921, -8.589, 9.792], [-4.768, -1.253, 10.0], [-4.765, -8.319, 9.976], [-6.442, -4.806, 9.976], [-6.41, -11.799, 9.983], [-0.508, -6.264, 11.454], [-0.384, -13.299, 11.48], [-3.205, -2.703, 11.438], [-3.246, -9.74, 11.492], [-4.266, -1.435, 11.576], [-4.348, -8.491, 11.582], [-6.958, -4.952, 11.554], [-6.84, -11.976, 11.585], [-0.585, -3.781, 11.887], [-0.476, -10.832, 11.999], [-3.229, -0.238, 12.0], [-3.347, -7.266, 12.012], [-0.843, -1.482, 12.133], [-0.89, -8.514, 12.127], [-2.937, -4.974, 12.126], [-2.828, -12.01, 12.133], [-5.54, -1.667, 12.55], [-5.706, -8.708, 12.453], [-5.677, -5.021, 12.543], [-5.488, -12.055, 12.49], [-8.608, -4.445, 14.813], [-7.504, -16.164, 14.937], [-8.605, -9.136, 14.946], [-7.404, -6.82, 14.826], [-6.087, -4.594, 14.504], [-5.042, -16.191, 14.495], [-8.707, -13.819, 14.862], [-7.549, -11.469, 14.738], [-6.061, -9.099, 14.48], [-4.857, -6.835, 14.766], [-11.096, -4.444, 14.939], [-9.971, -16.228, 14.839], [-6.251, -13.894, 14.754], [-5.065, -11.631, 14.49], [-11.041, -9.176, 14.763], [-9.848, -6.814, 14.834], [-11.155, -13.911, 14.758], [-10.01, -11.479, 14.946], [-9.88, -5.357, 16.826], [-8.697, -17.085, 16.83], [-9.898, -10.006, 16.85], [-8.629, -7.653, 16.845], [-7.378, -5.331, 16.762], [-6.158, -17.179, 16.665], [-9.937, -14.721, 16.805], [-8.674, -12.35, 16.823], [-7.341, -10.058, 16.766], [-6.144, -7.797, 16.708], [-4.947, -5.396, 16.764], [-11.214, -17.014, 16.801], [-7.427, -14.693, 16.831], [-6.198, -12.387, 16.71], [-4.916, -10.137, 16.608], [-11.143, -7.718, 16.777], [-4.972, -14.799, 16.708], [-11.23, -12.44, 16.768], [-11.153, -6.229, 18.788], [-9.909, -3.885, 18.788], [-11.153, -10.916, 18.788], [-9.909, -8.572, 18.788], [-8.665, -6.229, 18.788], [-7.422, -3.885, 18.788], [-11.153, -15.604, 18.788], [-9.909, -13.26, 18.788], [-8.665, -10.916, 18.788], [-7.422, -8.572, 18.788], [-6.178, -6.229, 18.788], [-4.934, -3.885, 18.788], [-8.665, -15.604, 18.788], [-7.422, -13.26, 18.788], [-6.178, -10.916, 18.788], [-4.934, -8.572, 18.788], [-6.178, -15.604, 18.788], [-4.934, -13.26, 18.788], [-8.665, -4.666, 20.844], [-7.422, -16.385, 20.844], [-8.665, -9.354, 20.844], [-7.422, -7.01, 20.844], [-6.178, -4.666, 20.844], [-4.934, -16.385, 20.844], [-8.665, -14.041, 20.844], [-7.422, -11.698, 20.844], [-6.178, -9.354, 20.844], [-4.934, -7.01, 20.844], [-11.153, -4.666, 20.844], [-9.909, -16.385, 20.844], [-6.178, -14.041, 20.844], [-4.934, -11.698, 20.844], [-11.153, -9.354, 20.844], [-9.909, -7.01, 20.844], [-11.153, -14.041, 20.844], [-9.909, -11.698, 20.844]]}, "structure_relaxed_by_DFT": {"cell_angstrom": [[-7.463, 0.0, 0.0], [0.0, -14.063, 0.0], [0.0, 0.0, 26.344]], "elements": ["O", "O", "O", "O", "La", "La", "La", "La", "O", "O", "O", "O", "Si", "Si", "Si", "Si", "O", "O", "O", "O", "O", "O", "O", "O", "O", "O", "O", "O", "La", "La", "La", "La", "La", "La", "La", "La", "O", "O", "O", "O", "O", "O", "O", "O", "O", "O", "O", "O", "Si", "Si", "Si", "Si", "O", "O", "O", "O", "La", "La", "La", "La", "O", "O", "O", "O", "Cu", "Cu", "Cu", "Cu", "Cu", "Cu", "Cu", "Cu", "Cu", "Cu", "Cu", "Cu", "Cu", "Cu", "Cu", "Cu", "Cu", "Cu", "Cu", "Cu", "Cu", "Cu", "Cu", "Cu", "Cu", "Cu", "Cu", "Cu", "Cu", "Cu", "Cu", "Cu", "Cu", "Cu", "Cu", "Cu", "Cu", "Cu", "Cu", "Cu", "Cu", "Cu", "Cu", "Cu", "Cu", "Cu", "Cu", "Cu", "Cu", "Cu", "Cu", "Cu", "Cu", "Cu", "Cu", "Cu", "Cu", "Cu", "Cu", "Cu", "Cu", "Cu", "Cu", "Cu", "Cu", "Cu", "Cu", "Cu", "Cu", "Cu", "Cu", "Cu"], "positions_angstrom": [[-2.059, -3.655, 5.5], [-2.059, -10.687, 5.5], [-1.668, -0.139, 5.501], [-1.668, -7.17, 5.501], [-4.406, -3.76, 5.561], [-4.406, -10.791, 5.561], [-6.784, -0.244, 5.561], [-6.784, -7.275, 5.561], [-4.18, -1.433, 5.518], [-4.18, -8.465, 5.518], [-7.01, -4.949, 5.517], [-7.01, -11.98, 5.517], [-0.591, -3.838, 6.141], [-0.591, -10.869, 6.141], [-3.137, -0.322, 6.142], [-3.137, -7.353, 6.142], [-4.153, -6.03, 6.192], [-4.153, -13.062, 6.192], [-7.038, -2.514, 6.192], [-7.038, -9.546, 6.192], [-0.87, -4.089, 7.774], [-0.87, -11.12, 7.774], [-2.858, -0.572, 7.774], [-2.858, -7.604, 7.774], [-6.56, -0.21, 7.823], [-6.56, -7.241, 7.823], [-4.633, -3.725, 7.822], [-4.633, -10.756, 7.822], [-4.654, -6.041, 8.697], [-4.654, -13.072, 8.697], [-6.54, -2.526, 8.697], [-6.54, -9.557, 8.697], [-0.945, -6.273, 8.958], [-0.924, -13.292, 8.975], [-2.778, -2.75, 8.954], [-2.798, -9.781, 8.959], [-2.831, -5.061, 9.786], [-2.808, -12.088, 9.793], [-0.903, -1.527, 9.782], [-0.922, -8.58, 9.786], [-4.781, -1.245, 9.998], [-4.782, -8.317, 9.969], [-6.427, -4.801, 9.976], [-6.401, -11.795, 9.979], [-0.49, -6.263, 11.459], [-0.367, -13.298, 11.482], [-3.216, -2.702, 11.428], [-3.254, -9.733, 11.482], [-4.279, -1.435, 11.57], [-4.362, -8.49, 11.569], [-6.941, -4.949, 11.55], [-6.825, -11.974, 11.577], [-0.565, -3.777, 11.895], [-0.46, -10.831, 12.002], [-3.245, -0.237, 12.003], [-3.374, -7.258, 12.005], [-0.852, -1.478, 12.112], [-0.892, -8.515, 12.105], [-2.933, -4.969, 12.106], [-2.825, -11.999, 12.112], [-5.549, -1.666, 12.55], [-5.712, -8.706, 12.455], [-5.66, -5.013, 12.543], [-5.474, -12.046, 12.488], [-8.604, -4.439, 14.81], [-7.513, -16.153, 14.928], [-8.613, -9.127, 14.939], [-7.411, -6.821, 14.821], [-6.082, -4.606, 14.502], [-5.036, -16.192, 14.492], [-8.708, -13.807, 14.863], [-7.561, -11.467, 14.735], [-6.064, -9.101, 14.484], [-4.86, -6.841, 14.759], [-11.086, -4.435, 14.932], [-9.971, -16.216, 14.842], [-6.254, -13.89, 14.746], [-5.074, -11.63, 14.5], [-11.047, -9.172, 14.776], [-9.854, -6.802, 14.833], [-11.158, -13.905, 14.752], [-10.015, -11.468, 14.943], [-9.881, -5.352, 16.81], [-8.698, -17.079, 16.816], [-9.898, -10.001, 16.833], [-8.633, -7.652, 16.827], [-7.374, -5.333, 16.742], [-6.17, -17.164, 16.652], [-9.942, -14.715, 16.791], [-8.684, -12.346, 16.806], [-7.346, -10.049, 16.744], [-6.146, -7.781, 16.7], [-4.94, -5.386, 16.743], [-11.22, -17.012, 16.782], [-7.429, -14.688, 16.81], [-6.208, -12.379, 16.694], [-4.919, -10.124, 16.617], [-11.144, -7.707, 16.764], [-4.973, -14.791, 16.687], [-11.236, -12.434, 16.746], [-11.155, -6.233, 18.756], [-9.911, -3.889, 18.756], [-11.155, -10.92, 18.756], [-9.911, -8.576, 18.756], [-8.667, -6.233, 18.756], [-7.423, -3.889, 18.756], [-11.155, -15.608, 18.756], [-9.911, -13.264, 18.756], [-8.667, -10.92, 18.756], [-7.423, -8.576, 18.756], [-6.179, -6.233, 18.756], [-4.936, -3.889, 18.756], [-8.667, -15.608, 18.756], [-7.423, -13.264, 18.756], [-6.179, -10.92, 18.756], [-4.936, -8.576, 18.756], [-6.179, -15.608, 18.756], [-4.936, -13.264, 18.756], [-8.667, -4.67, 20.812], [-7.423, -16.389, 20.812], [-8.667, -9.358, 20.812], [-7.423, -7.014, 20.812], [-6.179, -4.67, 20.812], [-4.936, -16.389, 20.812], [-8.667, -14.045, 20.812], [-7.423, -11.701, 20.812], [-6.179, -9.358, 20.812], [-4.936, -7.014, 20.812], [-11.155, -4.67, 20.812], [-9.911, -16.389, 20.812], [-6.179, -14.045, 20.812], [-4.936, -11.701, 20.812], [-11.155, -9.358, 20.812], [-9.911, -7.014, 20.812], [-11.155, -14.045, 20.812], [-9.911, -11.701, 20.812]]}, "notes_on_the_results": {"warnings": ["The ceramic's highest atom, from which the height is taken, is one O that stands 0.37 Å higher than the top of the bare face. It needn't have risen alone."]}, "run_times": ["search of a film's placings with PET-MAD (136 atoms): 159 s on 16 vCPUs (AMD EPYC).", "r²SCAN+rVV10 relaxation of a slab, 5 runs (64 to 136 atoms): 53 to 345 s each on 16 vCPUs (AMD EPYC, Intel Xeon).", "r²SCAN+rVV10 levels of a slab (136 atoms): 174 s on 16 vCPUs (Intel Xeon)."]}